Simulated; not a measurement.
{"material": "amorphous Hf₇₄Mg₂₆ oxide", "family": "amorphous high-κ oxides", "design": {"base": "Hf", "second": "Mg", "second_percent": 26, "third": null, "third_percent": 0, "fourth": null, "fourth_percent": 0, "nitrogen": 0}, "nominal_atomic_percent": {"Hf": 27.01, "Mg": 9.49, "O": 63.5}, "method": "One cell of this glass, which learned potentials quenched from the melt and DFT then relaxed. One cell's values scatter about the glass's. Springs kept the hot anions from pairing. So fast a quench leaves more disorder than a real glass has, and the composition may really crystallise or unmix. VASP then calculated the cells in r²SCAN+rVV10 at one k-point, without spin. A cell counts as relaxed if no force is over 0.15 eV/Å. A learned potential proposes how the ions follow a strain or a field, and directions in which it slides are pinned. That can leave one cell's modulus a fifth too high. The moduli are Voigt's averages, an upper bound. Neighbours are counted within 1.32 times the cation's usual distance to its three nearest anions, and their means are over the cations. The mean bond length averages each kind of bond's median. The formation energy is from the elements' crystals and molecules, whose runs had their own cutoff and k-meshes, with no correction. The electrons' responses are plain r²SCAN's. The spectrum is of independent electrons on a finer mesh, with the empty bands raised by HSE06's shift. Tauc's line is fitted where α is 30,000 to 200,000 per cm, and no gap is given where it ends well below the cells' lowest transitions. The index is at 633 nm, from ε∞ in a finite field, with that spectrum's dispersion.", "check_against_measurements": {"summary": "Against measurements on dense films and bulk glasses of oxides and oxynitrides, this method's mean error, and its root-mean-square error in a change, were: density 1% low and 5% (45 cases); Young's modulus 18% low and 21% (29 cases); index 1% high and 3% (34 cases); dielectric constant κ 3% low and 37% (76 cases); Tauc gap 13% low and 23% (31 cases, and 1 with no value). Over amorphous materials of all sorts, they were 1% high and 2% for 50 bond lengths, and 1% high and 13% for 53 coordination numbers. No formation energy or thermal conductivity was compared.", "properties": {"density": {"bar": "met", "least_change_taken_as_resolved": "12%"}, "Young's modulus": {"bar": "missed, with an error in a change of 21% (23% among films), against a bar of 11% and 64% for predicting no change", "least_change_taken_as_resolved": "26%"}, "refractive index": {"bar": "missed, with an error in a change of 4.1% among films, against a bar of 3.5% and 19% for predicting no change", "least_change_taken_as_resolved": "7%"}, "dielectric constant κ": {"bar": "missed, with an error in a change of 37% (45% among films), against a bar of 15% and 90% for predicting no change", "least_change_taken_as_resolved": "57%"}, "Tauc gap": {"bar": "missed, with an error in a change of 23%, against a bar of 9% and 39% for predicting no change", "least_change_taken_as_resolved": "26%"}, "mean bond length": {"bar": "missed, with an error in a change of 2.7% among films, against a bar of 2% and 22% for predicting no change", "least_change_taken_as_resolved": "4%"}, "mean coordination number": {"bar": "missed, with an error in a change of 13% (15% among films), against a bar of 10% and 69% for predicting no change", "least_change_taken_as_resolved": "17%"}}}, "atoms_in_the_cell": {"Hf": 27, "Mg": 10, "O": 64}, "density_g_per_cm3": 8.378, "youngs_modulus_gpa": 155.841, "mean_coordination": 6.054, "mean_bond_length_angstrom": 2.089, "formation_energy_ev_per_atom": -3.594, "static_dielectric_constant": 16.092, "refractive_index": 2.014, "tauc_gap_ev": 5.654, "bulk_modulus_gpa": 138.75, "shear_modulus_gpa": 59.354, "electronic_dielectric_constant": 3.946, "hse06_gap_between_levels_at_gamma_ev": 5.356, "failures": [], "structure_from_the_learned_potential": {"cubic_cell_side_angstrom": 10.671, "positions_angstrom": {"Hf": [[0.591, 7.434, 1.312], [2.561, 0.234, 5.047], [3.504, 7.254, 9.449], [5.736, 4.597, 9.112], [3.401, 3.096, 4.361], [8.832, 2.63, 4.411], [10.119, 1.191, 7.486], [8.132, 6.548, 5.271], [6.008, 6.654, 0.951], [1.431, 2.39, 1.877], [6.578, 7.587, 8.061], [10.172, 9.678, 4.928], [2.314, 7.703, 4.537], [5.528, 8.288, 4.241], [6.054, 1.066, 3.561], [0.732, 6.151, 7.102], [2.993, 5.198, 1.44], [6.278, 9.691, 0.848], [0.154, 4.119, 9.676], [4.397, 1.807, 0.52], [1.365, 9.097, 7.759], [6.205, 4.419, 3.305], [4.332, 10.593, 8.404], [2.635, 2.959, 7.988], [9.294, 4.694, 1.5], [9.186, 0.136, 1.869], [6.966, 0.144, 6.634]], "Mg": [[7.608, 2.24, 9.741], [5.812, 3.005, 6.54], [3.292, 9.756, 2.064], [0.548, 5.191, 3.982], [8.891, 10.039, 9.381], [8.632, 4.344, 7.046], [1.404, 10.544, 10.6], [9.068, 6.725, 9.141], [3.932, 5.715, 6.424], [8.486, 7.748, 2.589]], "O": [[2.63, 0.877, 1.139], [4.932, 4.245, 5.092], [3.106, 10.036, 6.812], [8.996, 8.199, 4.444], [1.9, 1.666, 3.689], [2.522, 7.272, 7.672], [1.853, 6.744, 2.82], [2.102, 6.528, 0.137], [0.765, 0.104, 6.317], [6.626, 7.789, 5.946], [10.017, 5.675, 5.622], [8.105, 8.42, 8.952], [8.001, 0.252, 0.226], [7.068, 1.829, 5.365], [7.73, 4.484, 4.812], [5.848, 3.023, 10.407], [9.538, 0.717, 3.85], [4.425, 5.619, 10.546], [4.891, 6.38, 8.075], [10.0, 6.121, 0.112], [2.216, 4.129, 3.092], [0.811, 8.106, 5.917], [3.02, 3.338, 0.682], [9.068, 3.459, 10.479], [1.786, 4.75, 8.403], [8.956, 10.335, 6.412], [6.166, 10.12, 4.905], [2.789, 9.299, 9.285], [1.283, 9.6, 3.975], [9.946, 5.11, 8.238], [7.889, 6.2, 7.248], [0.164, 10.367, 8.956], [7.077, 3.602, 7.999], [3.633, 9.348, 4.035], [5.404, 1.267, 7.358], [5.25, 8.138, 10.111], [1.755, 8.994, 1.084], [5.093, 8.368, 2.067], [6.967, 6.055, 9.759], [0.035, 1.176, 1.062], [2.021, 5.705, 5.467], [9.92, 6.289, 2.658], [7.308, 10.28, 2.617], [0.717, 4.175, 0.966], [5.881, 9.485, 7.736], [4.155, 7.138, 5.079], [4.746, 5.583, 2.381], [5.003, 0.368, 1.929], [4.867, 2.874, 2.785], [4.304, 1.274, 4.661], [5.331, 0.235, 10.156], [4.344, 3.946, 7.683], [10.081, 3.589, 3.135], [6.859, 6.776, 3.571], [9.856, 8.978, 1.761], [7.305, 5.085, 1.668], [7.448, 8.022, 0.997], [0.631, 2.417, 8.665], [3.326, 1.567, 9.245], [7.4, 2.57, 2.911], [9.614, 2.725, 6.28], [2.496, 2.401, 6.122], [8.295, 1.007, 8.343], [0.075, 7.637, 8.347]]}}, "structure_relaxed_by_dft": {"cubic_cell_side_angstrom": 10.645, "positions_angstrom": {"Hf": [[0.575, 7.419, 1.302], [2.564, 0.234, 5.031], [3.489, 7.236, 9.421], [5.716, 4.58, 9.091], [3.392, 3.093, 4.355], [8.818, 2.618, 4.404], [10.104, 1.192, 7.477], [8.112, 6.522, 5.247], [5.989, 6.626, 0.957], [1.428, 2.392, 1.879], [6.557, 7.566, 8.034], [10.148, 9.657, 4.925], [2.306, 7.68, 4.53], [5.512, 8.266, 4.23], [6.039, 1.044, 3.556], [0.724, 6.146, 7.085], [2.964, 5.187, 1.429], [6.261, 9.653, 0.825], [0.178, 4.152, 9.661], [4.385, 1.797, 0.523], [1.358, 9.081, 7.742], [6.187, 4.396, 3.289], [4.314, 10.575, 8.374], [2.62, 2.959, 7.972], [9.267, 4.68, 1.492], [9.148, 0.148, 1.864], [6.954, 0.139, 6.63]], "Mg": [[7.595, 2.255, 9.713], [5.805, 2.994, 6.525], [3.292, 9.722, 2.054], [0.543, 5.181, 3.965], [8.872, 10.026, 9.362], [8.618, 4.334, 7.024], [1.405, 10.525, 10.581], [9.028, 6.708, 9.111], [3.926, 5.698, 6.403], [8.463, 7.755, 2.589]], "O": [[2.628, 0.866, 1.157], [4.931, 4.232, 5.081], [3.098, 10.0, 6.788], [8.976, 8.178, 4.44], [1.898, 1.665, 3.684], [2.513, 7.266, 7.637], [1.834, 6.722, 2.813], [2.085, 6.523, 0.127], [0.766, 0.108, 6.303], [6.603, 7.768, 5.924], [9.991, 5.657, 5.597], [8.08, 8.415, 8.924], [7.962, 0.259, 0.226], [7.063, 1.815, 5.353], [7.715, 4.461, 4.791], [5.831, 3.017, 10.39], [9.513, 0.71, 3.847], [4.401, 5.598, 10.518], [4.873, 6.365, 8.051], [9.975, 6.097, 0.097], [2.208, 4.122, 3.09], [0.794, 8.078, 5.91], [3.003, 3.323, 0.677], [9.062, 3.458, 10.451], [1.804, 4.768, 8.401], [8.947, 10.291, 6.422], [6.15, 10.093, 4.9], [2.783, 9.28, 9.266], [1.29, 9.559, 3.969], [9.927, 5.105, 8.212], [7.886, 6.19, 7.231], [0.166, 10.358, 8.942], [7.066, 3.598, 7.976], [3.636, 9.32, 4.021], [5.397, 1.27, 7.346], [5.236, 8.117, 10.094], [1.752, 8.97, 1.083], [5.077, 8.33, 2.054], [6.947, 6.043, 9.725], [0.029, 1.183, 1.063], [2.019, 5.68, 5.457], [9.879, 6.284, 2.647], [7.292, 10.219, 2.618], [0.733, 4.203, 0.984], [5.855, 9.458, 7.717], [4.147, 7.105, 5.054], [4.725, 5.551, 2.376], [5.001, 0.351, 1.919], [4.848, 2.849, 2.774], [4.3, 1.269, 4.66], [5.305, 0.228, 10.125], [4.335, 3.934, 7.663], [10.061, 3.573, 3.116], [6.838, 6.748, 3.548], [9.831, 8.97, 1.742], [7.281, 5.056, 1.656], [7.439, 7.988, 0.986], [0.633, 2.432, 8.643], [3.309, 1.568, 9.224], [7.384, 2.54, 2.899], [9.6, 2.722, 6.265], [2.492, 2.397, 6.111], [8.275, 1.018, 8.319], [0.068, 7.628, 8.345]]}}, "run_times": ["melt and quench on the learned potential PET-MAD-S 1.6 (with VASP's single points, to correct its pressure), 6 runs (99 to 101 atoms): 6,203 to 7,441 s each on 4 vCPUs (AMD EPYC).", "r²SCAN+rVV10 relaxation in VASP, 6 runs (99 to 101 atoms): 332 to 717 s each on 16 vCPUs (AMD EPYC).", "r²SCAN response to a field in VASP, 4 runs (99 to 101 atoms): 658 to 1,779 s each on 16 vCPUs (AMD EPYC, Intel Xeon).", "r²SCAN+rVV10 force constants in VASP, 4 runs (99 to 101 atoms): 385 to 731 s each on 16 vCPUs (AMD EPYC, Intel Xeon).", "r²SCAN+rVV10 elastic constants in VASP, 6 runs (99 to 101 atoms): 611 to 1,225 s each on 16 vCPUs (AMD EPYC, Intel Xeon).", "HSE06 levels in VASP, 4 runs (99 to 101 atoms): 183 to 272 s each on 16 vCPUs (AMD EPYC, Intel Xeon).", "r²SCAN optical spectrum in VASP, 4 runs (99 to 101 atoms): 450 to 734 s each on 16 vCPUs (AMD EPYC, Intel Xeon)."]}